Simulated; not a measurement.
{"formula": "SnO2", "space_group": "I4_1/amd", "property": "Bader charges", "method": {"name": "r²SCAN, with Bader's analysis of the density", "program": "our DFT code", "known_error": "In our tests on over 100 crystals, our DFT code's and VASP's mean charges of an element differed by 0.01 e in the median, and by about 0.3 e at most, in perchlorates, where our DFT code's match a calculation with all the electrons."}, "notes": ["A Bader charge is not an oxidation state: in a salt it's usually smaller, and in an alloy it also counts how the atoms share the space.", "Our own script averages the atoms' charges, and gives any maximum of the density on a bond between two like atoms of a non-metal or metalloid to those atoms.", "The values leave out spin–orbit coupling.", "The remaining notes are on the crystal's structure and ground state.", "The gap of an oxide of Zn, Cd, In or tetravalent Sn in r²SCAN is often half the real one."], "values": {"mean_charges_e": {"Sn": 2.62, "O": -1.31}, "mean_basin_volumes_Å3": {"Sn": 10.2, "O": 15.3}}, "structure": {"origin_choice": 2, "cell": {"a": 3.999, "c": 10.202}, "sites": [["Sn", "4a", 0, 0.75, 0.125], ["O", "8e", 0, 0.25, 0.0787]], "relaxed_in": "r²SCAN", "starting_structure": "a calculated one from the Alexandria database"}, "ground_state": {"method": "r²SCAN", "program": "our DFT code", "energy_above_hull_meV_per_atom": 86, "magnetic_order": "none"}, "notes_on_the_results": {"notes": ["The remaining notes are on the crystal's structure and ground state.", "The crystal lies 86 meV per atom above another structure of this formula, one from the Materials Project in space group P4_2/mnm."]}, "run_times": {"this_property": ["Our DFT code, r²SCAN single point with Bader charges (6 atoms, 512 k-points): 7 s on 4 vCPUs (AMD EPYC)."]}}